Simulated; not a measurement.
{"formula": "CsTi3Bi5", "space_group": "P6/mmm", "property": "relaxed structure and ground state", "method": {"name": "PBE+D3", "program": "dft", "in_general": "The crystal is relaxed with density functional theory in a plane-wave PAW code, using PBE+D3, with spin. That is PBE, a GGA functional, with the D3(BJ) correction for dispersion forces. DFT starts from a learned potential's guess (PET-MAD or PET-OMat) where that lies near the starting structure, and from the starting structure too where the guess goes far. A few collinear magnetic orders are tried wherever a moment survives, and the relaxation keeps the starting symmetry unless such an order lowers it. All this is at 0 K, for perfectly ordered crystals, without zero-point energy, spin–orbit coupling or a Hubbard U."}, "structure": {"cell": {"a": 5.755, "c": 9.195}, "sites": [["Cs", "1a", 0, 0, 0], ["Ti", "3g", 0.5, 0, 0.5], ["Bi", "1b", 0, 0, 0.5], ["Bi", "4h", "1/3", "2/3", 0.235]], "relaxed_in": "PBE+D3", "starting_structure": "a calculated one from the Open Quantum Materials Database", "before_relaxation": {"space_group": "P6/mmm", "cell": {"a": 5.799, "c": 9.372}, "sites": [["Cs", "1a", 0, 0, 0], ["Ti", "3g", 0.5, 0, 0.5], ["Bi", "1b", 0, 0, 0.5], ["Bi", "4h", "1/3", "2/3", 0.2387]]}}, "values": {"volume_Å3_per_atom": 29.3, "density_g_per_cm3": 8.32, "formation_energy_eV_per_atom": -0.296, "band_gap_eV": 0.0, "magnetic_order": "none"}, "notes_on_the_results": {"notes": ["Relaxed CsTi₃Bi₅: space group P6/mmm, 9 atoms in the primitive cell, 29.30 Å³ per atom, 8.32 g/cm³", "Neighbours: Cs has 14 Bi (12 at 3.96 and 2 at 4.60 Å). Ti has 4 Ti at 2.88 Å and 6 Bi (2 at 2.88 and 4 at 2.95 Å). Bi1 has 6 Ti at 2.88 Å, 12 Bi at 4.12 Å and 2 Cs at 4.60 Å. Bi2 has 3 Ti at 2.95 Å, 3 Bi at 3.32 Å and 3 Cs at 3.96 Å.", "Formation energy: −0.296 eV per atom, from bcc Cs (space group Im-3m), ω-Ti (space group P6/mmm; PBE+D3 puts this form 15 meV per atom lower than hcp Ti) and rhombohedral Bi (space group R-3m).", "Magnetism: no moments. No lower state came from starting with parallel or opposed spins.", "Band gap (PBE+D3): none, so it is a metal. The density of states at the Fermi level, averaged over about 0.1 eV, is 0.49 per eV per atom."]}, "run_times": {"this_calculation": ["The learned potential PET-MAD, first guess at the structure, which DFT may not use (9 atoms): 19 s on 4 vCPUs (AMD EPYC).", "PBE+D3 single point, 10 runs: from 7 s (9 atoms, 144 k-points, spin-polarised, light settings) to 33 s (18 atoms, 72 k-points, spin-polarised, light settings) on 4 vCPUs, summing to 3.7 min.", "PBE+D3 relaxation, 2 runs (9 atoms, 196 k-points): 24 s (2 steps) and 44 s (6 steps) on 4 vCPUs (Intel Xeon).", "PBE+D3 single point with band energies (9 atoms, 245 k-points, bands at 90 k-points): 39 s on 4 vCPUs (Intel Xeon).", "s-dftd3, D3 dispersion energies at several volumes (9 atoms): 1 s on 4 vCPUs (Intel Xeon).", "Together these used 23 vCPU-minutes."]}}